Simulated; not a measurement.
{"formula": "Ca2Ga2Si", "space_group": "C2/m", "property": "optical response and colour of a metal", "method": {"name": "r²SCAN", "program": "dft", "known_error": "In our tests on 21 metals, its reflectance near 633 nm missed the measured one by 4 percentage points in the median, but by 19 to 28 in copper, TiN and AuAl₂, and in an earlier test by 38 in VN."}, "notes": ["The spectrum is that of independent particles, without local fields or spin–orbit coupling. The free electrons' damping isn't calculated, but taken as 0.1 eV. The transitions between bands are smeared by 0.1 eV, and their lifetimes, which would smooth peaks and dips, are left out.", "A reflectance is a flat surface's at normal incidence, and the colour is that of its mirror reflection in daylight. They and ε are means over polarisations. The film is free-standing and has that mean ε, and the sunlight is AM1.5G. The sphere is far smaller than the wavelength, and a value for a range is a mean over photon energy.", "The lowest plasmon is taken as the first energy at which ε₁ rises through zero with an ε₂ under 2, or under 5 if that zero is sharp. The strongest peak of energy loss can lie far higher. Over 8 eV ε₁ often grazes zero, so the plasmon can be many eV wide, and another zero could have counted. Its energy hasn't been tested against measurement."], "values": {"unscreened_plasma_energy_of_free_electrons_eV": 2.97, "least_unscreened_plasma_energy_over_polarisations_eV": 1.38, "polarisation_of_plasmon_and_onset": "in the direction in which the crystal conducts best", "lowest_plasmon_eV": 12.93, "interband_onset_eV": null, "reflectance_percent": {"450 nm": 47, "550 nm": 49, "633 nm": 46, "650 nm": 46}, "permittivity_at_633_nm": {"ε1": 7.3, "ε2": 17}, "interband_ε2": {"0.5 eV": 28, "0.75 eV": 21, "1 eV": 19, "1.25 eV": 15, "1.5 eV": 13, "2 eV": 17, "3 eV": 12, "5 eV": 6.7}, "colour_CIELAB": {"L*": 75, "a*": -3, "b*": 1, "C*": 4}, "sunlight_absorbed_by_an_opaque_piece_percent": 52, "daylight_through_a_10_nm_film_percent": 25, "width_of_hyperbolic_range_eV": 0.1, "absorption_of_a_small_sphere_in_water_um2_per_um3": {"400 to 700 nm": 15, "700 to 1350 nm": 6.9}, "mean_interband_ε2_from_800_to_2500_nm": 18}, "structure": {"cell": {"a": 11.385, "b": 4.072, "c": 10.979, "beta": 114.23}, "sites": [["Ca", "4i", 0.1036, 0, 0.3987], ["Ca", "4i", 0.2901, 0, 0.8528], ["Ga", "4i", 0.033, 0, 0.9102], ["Ga", "4i", 0.3806, 0, 0.3868], ["Si", "4i", 0.4308, 0, 0.1871]], "relaxed_in": "r²SCAN", "starting_structure": "a calculated one from the Alexandria database"}, "ground_state": {"method": "r²SCAN", "program": "dft", "energy_above_hull_meV_per_atom": 53, "magnetic_order": "none"}, "notes_on_the_results": {"notes": ["The free electrons' plasma energy is 2.97 eV (4.4 along b, 2.2 at 8° from a and 1.4 nearly perpendicular to the ab plane). The plasmon is given for light polarised in the direction in which the crystal conducts best. That polarisation's ε₁ first rises through zero at 1.27 eV, but with an ε₂ of 8.0 that is too damped to count as a plasmon. The lowest zero that is sharp, or has little loss, is the plasmon at 12.93 eV.", "Up to 8 eV, the mean ε₂ of the transitions between bands has a local peak of 19 at 2.2 eV. For light polarised in the direction in which the crystal conducts best, the ε₂ of the transitions between bands is already over 1 at 0.3 eV, the lowest energy that is looked at, so no onset is given. A clear window, in which it stays under 1 just above the plasmon, is looked for only where the plasmon lies under 5 eV.", "At 633 nm, by axis, ε is 4.5 + 14i at 53° from c, 8.7 + 17i along b and 8.8 + 22i at 29° from a. Depending on the polarisation, the reflectance runs from 41 to 52%, a contrast of 11 points.", "Between 0.5 and 5 eV, a small sphere of it in water absorbs with its most prominent peak at 1.28 eV, where its cross-section for each volume is 8.3 μm² per μm³ and ε is 0.16 + 8.0i for the polarisation that absorbs most. By 5 eV that cross-section has risen further, to 74. The sphere's plasmon needs ε₁ near −3.5 and a small ε₂.", "From 0.3 eV, the lowest energy that is looked at, to 0.40 eV the crystal is hyperbolic: ε₁ is negative for one polarisation and positive for another, and in both larger in size than ε₂. The loss matters least at 0.32 eV, where ε is −154 + 72i along b and 40 + 33i at 41° from c. Its upper end is set by the positive ε₁, and just beyond it ε is 40 + 40i at 35° from c."]}, "run_times": {"this_property": ["r²SCAN single point with independent-particle optics (10 atoms, 288 k-points, 144-point k-mesh for the optics, 137 bands, k·p interpolation between the k-points): 35 s on 16 vCPUs (AMD EPYC)."]}}